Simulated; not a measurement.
{"formula": "SnIrSe", "space_group": "P2_1/c", "property": "infrared spectrum", "method": {"name": "r²SCAN, from the harmonic vibrations at Γ and the Born charges", "program": "dft", "known_error": "In our tests of r²SCAN on 200 measured infrared and Raman lines of 41 crystals, half of the frequencies were within 1.6% and nine in ten within 7%, soft ones worst, but no intensity was compared with a measurement."}, "notes": ["By symmetry, the optical modes are 9Ag + 9Bg, seen in Raman spectra alone; and 8Au + 7Bu, seen in infrared spectra alone.", "Only a few kinds of bond are examined in naming a mode's motion, so it may also stretch others.", "The lines are at their harmonic, transverse frequencies. Stability away from Γ wasn't calculated. Intensities are areas, averaged over directions and for a mole of the formula as it's written. A relative one has the largest as 100, and is null where symmetry forbids the line. Brackets give the direction of the field that is absorbed. Only the main shares of the kinetic energy are given.", "The values leave out spin–orbit coupling."], "structure": {"cell": {"a": 6.439, "b": 6.377, "c": 6.473, "beta": 113.08}, "sites": [["Sn", "4e", 0.142, 0.1392, 0.3804], ["Ir", "4e", 0.2891, 0.5062, 0.3026], ["Se", "4e", 0.3486, 0.6306, 0.6852]], "relaxed_in": "r²SCAN", "starting_structure": "a calculated one from the Alexandria database"}, "values": {"infrared_active_lines": 15, "strongest_line_cm-1": 168, "its_intensity_km_per_mol": 252, "total_intensity_km_per_mol": 851, "highest_polar_longitudinal_frequency_cm-1": 258, "lines": [{"frequency_cm-1": 84, "symmetry": "Ag", "relative_intensity": null, "raman_active": true, "kinetic_energy": "Sn 56%, Ir 24%, Se 20%"}, {"frequency_cm-1": 86, "symmetry": "Bg", "relative_intensity": null, "raman_active": true, "kinetic_energy": "Sn 42%, Ir 35%, Se 23%"}, {"frequency_cm-1": 102, "symmetry": "Au (∥ b)", "relative_intensity": 0, "raman_active": false, "kinetic_energy": "Ir 63%, Sn 29%"}, {"frequency_cm-1": 102, "symmetry": "Ag", "relative_intensity": null, "raman_active": true, "kinetic_energy": "Ir 64%, Sn 23%"}, {"frequency_cm-1": 103, "symmetry": "Bg", "relative_intensity": null, "raman_active": true, "kinetic_energy": "Ir 58%, Sn 29%"}, {"frequency_cm-1": 110, "symmetry": "Au (∥ b)", "relative_intensity": 17, "raman_active": false, "kinetic_energy": "Sn 49%, Ir 38%"}, {"frequency_cm-1": 131, "symmetry": "Bu (⊥ b)", "relative_intensity": 26, "raman_active": false, "kinetic_energy": "Sn 56%, Ir 41%"}, {"frequency_cm-1": 135, "symmetry": "Ag", "relative_intensity": null, "raman_active": true, "kinetic_energy": "Sn 73%, Ir 24%"}, {"frequency_cm-1": 136, "symmetry": "Au (∥ b)", "relative_intensity": 5, "raman_active": false, "kinetic_energy": "Ir 52%, Sn 37%"}, {"frequency_cm-1": 140, "symmetry": "Bg", "relative_intensity": null, "raman_active": true, "kinetic_energy": "Sn 64%, Ir 33%"}, {"frequency_cm-1": 140, "symmetry": "Ag", "relative_intensity": null, "raman_active": true, "kinetic_energy": "Sn 42%, Se 32%, Ir 26%"}, {"frequency_cm-1": 145, "symmetry": "Bu (⊥ b)", "relative_intensity": 29, "raman_active": false, "kinetic_energy": "Ir 69%, Sn 28%"}, {"frequency_cm-1": 148, "symmetry": "Bg", "relative_intensity": null, "raman_active": true, "kinetic_energy": "Sn 39%, Ir 35%, Se 26%"}, {"frequency_cm-1": 162, "symmetry": "Au (∥ b)", "relative_intensity": 0, "raman_active": false, "kinetic_energy": "Ir 37%, Sn 35%, Se 27%"}, {"frequency_cm-1": 162, "symmetry": "Bg", "relative_intensity": null, "raman_active": true, "kinetic_energy": "Ir 74%, Sn 22%"}, {"frequency_cm-1": 163, "symmetry": "Ag", "relative_intensity": null, "raman_active": true, "kinetic_energy": "Ir 83%"}, {"frequency_cm-1": 168, "symmetry": "Bu (⊥ b)", "relative_intensity": 100, "raman_active": false, "kinetic_energy": "Sn 65%, Ir 33%"}, {"frequency_cm-1": 177, "symmetry": "Au (∥ b)", "relative_intensity": 36, "raman_active": false, "kinetic_energy": "Sn 63%, Se 20%, Ir 17%"}, {"frequency_cm-1": 179, "symmetry": "Bu (⊥ b)", "relative_intensity": 63, "raman_active": false, "kinetic_energy": "Se 38%, Sn 34%, Ir 28%"}, {"frequency_cm-1": 186, "symmetry": "Ag", "relative_intensity": null, "raman_active": true, "kinetic_energy": "Sn 49%, Se 41%"}, {"frequency_cm-1": 193, "symmetry": "Bu (⊥ b)", "relative_intensity": 14, "raman_active": false, "kinetic_energy": "Se 48%, Sn 45%"}, {"frequency_cm-1": 198, "symmetry": "Ag", "relative_intensity": null, "raman_active": true, "kinetic_energy": "Se 50%, Sn 26%, Ir 24%"}, {"frequency_cm-1": 199, "symmetry": "Bg", "relative_intensity": null, "raman_active": true, "kinetic_energy": "Se 58%, Ir 28%", "motion": "stretches Ir–Se"}, {"frequency_cm-1": 200, "symmetry": "Ag", "relative_intensity": null, "raman_active": true, "kinetic_energy": "Se 51%, Ir 33%, Sn 16%", "motion": "stretches Ir–Se"}, {"frequency_cm-1": 201, "symmetry": "Au (∥ b)", "relative_intensity": 8, "raman_active": false, "kinetic_energy": "Sn 47%, Se 46%"}, {"frequency_cm-1": 206, "symmetry": "Au (∥ b)", "relative_intensity": 9, "raman_active": false, "kinetic_energy": "Se 74%, Ir 17%"}, {"frequency_cm-1": 207, "symmetry": "Bg", "relative_intensity": null, "raman_active": true, "kinetic_energy": "Sn 61%, Ir 28%"}, {"frequency_cm-1": 207, "symmetry": "Bu (⊥ b)", "relative_intensity": 6, "raman_active": false, "kinetic_energy": "Se 86%"}, {"frequency_cm-1": 222, "symmetry": "Bg", "relative_intensity": null, "raman_active": true, "kinetic_energy": "Se 70%, Sn 25%"}, {"frequency_cm-1": 240, "symmetry": "Ag", "relative_intensity": null, "raman_active": true, "kinetic_energy": "Se 86%", "motion": "stretches Ir–Se"}, {"frequency_cm-1": 252, "symmetry": "Au (∥ b)", "relative_intensity": 13, "raman_active": false, "kinetic_energy": "Se 79%, Ir 21%", "motion": "stretches Ir–Se"}, {"frequency_cm-1": 254, "symmetry": "Bu (⊥ b)", "relative_intensity": 14, "raman_active": false, "kinetic_energy": "Se 78%, Ir 19%", "motion": "stretches Ir–Se"}, {"frequency_cm-1": 267, "symmetry": "Bg", "relative_intensity": null, "raman_active": true, "kinetic_energy": "Se 91%", "motion": "stretches Ir–Se"}]}, "ground_state": {"method": "r²SCAN", "program": "dft", "energy_above_hull_meV_per_atom": 11, "magnetic_order": "none"}, "notes_on_the_results": {"notes": ["The Born charges, as means over directions and each element's atoms, are 3.83 for Sn, −5.09 for Ir and 1.26 for Se. A line's dipole needn't follow from the mean Born charges, since their principal values run from −6.34 to −3.80 for Ir and from 0.82 to 2.07 for Se.", "The remaining notes are on the crystal's structure and ground state.", "At its size, the gap in r²SCAN is typically 20 to 40% too narrow, by our tests, and can be under half the real one."]}, "run_times": {"this_property": ["r²SCAN DFPT Γ-point phonons, permittivity and Born charges with their ground state (12 atoms, 96 k-points, 490-point k-mesh for the density and further k-points of its own for the field's response): 11 s on one H100 GPU."]}}